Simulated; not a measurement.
{"formula": "SiC", "crystal": "4H-SiC", "space_group": "P6_3mc", "property": "how much a point defect lowers the lattice thermal conductivity", "of": {"defect": "Y on C's site", "site": "2a (0, 0, 0.1874)", "charge": 2, "unpaired_electrons": 1, "guest's_distance_from_that_site_in_r²SCAN_Å": 0.98, "masses_amu": {"Y": 88.9, "C": 12.0}, "1e20_per_cm3_as_percent_of_the_atoms": 0.1}, "series": ["Defects on C's site in 4H-SiC, at a charge of +2, as scatterers of heat", "Y on C's site in 4H-SiC, at each charge, as a scatterer of heat", "Y on C's site in different crystals, at a charge of +2, as a scatterer of heat"], "method": {"programs": "VASP 6.6.1 for the forces, phono3py 4.13 for three-phonon scattering and the Boltzmann equation, FourPhonon 1.3 for four-phonon scattering, and our own scripts for the sum over the three lowest branches, isotope scattering (by Tamura's formula), relaxations, force constants and T-matrix", "steps": ["The defect's spin and starting structure were taken from a separate search of ours in VASP, among several structures. By that search's energies in r²SCAN, set against HSE06's band edges, this is its stable charge for Fermi levels from 1.27 to 2.1 eV above the valence-band top, in a gap of 3.14 eV.", "It was relaxed in r²SCAN in supercells of 72 and 256 sites, and from r²SCAN's structure in HSE06 and in PBEsol in 72, each at that method's own lattice constants, in a uniform background charge, with its spin held. Since one k-point can distort a defect in the small supercell, r²SCAN relaxed it there with 3 symmetric ones, and the force that one alone then leaves was taken out of the other two methods' relaxations. Its distances and stretching constants are given for the large supercell in r²SCAN, and for the small one in the other two. ", "In each of those, force constants were calculated for the guest and its first neighbours, and for any far-moved or spin-bearing atoms and their neighbours, by moves of ±0.02 Å, with symmetry used for equivalent atoms. In r²SCAN's small supercell that was done for the nearest 21 atoms, out to about the second neighbours, and every method takes the outer ones' part from there. HSE06 and PBEsol take the change from the small supercell to the large one from r²SCAN. Further out, to about 8 Å, the change in the force constants comes from the defect's strain and the pure crystal's third-order constants.", "Each phonon's rate of scattering is the T-matrix's, which holds to all orders for one defect in an endless crystal (after Mingo and others, 2010). It's averaged over the defect's orientations, multiplied by the concentration, and added to the phonon's other rates. A rate that is given for a frequency is a weighted mean over the phonons within about 12% of it, each scaled to it as the fourth power (or within about 20% and as the square, for the pure crystal's). So near a sharp resonance it can be far from the rate at that very frequency. Mass and bonds interfere, so their separate parts don't add up to the whole. A resonance here is a frequency at which one scattering channel's phase shift rises through an odd multiple of π/2, where that channel scatters as strongly as it can. It may be sharp or very broad, and is counted only if the shift goes on by at least 0.1π before it falls back. The shifts are found with the crystal's spectrum smoothed over about 0.2% of its highest frequency, so a resonance that needs a sharper feature of that spectrum, such as a flat band's edge, isn't counted. In 200 tests on coarser grids of frequencies and wavevectors, 96% gave the same result within 3%. In the others the lowest resonance moved by up to 60%, or was found on only one grid.", "The pure crystal was relaxed in each method, at 0 K and with no thermal expansion. HSE06's was relaxed in r²SCAN with the hybrid's change in the forces and stress added, as found in a supercell of 72 atoms.", "Its harmonic force constants come from moving each atom by ±0.02 Å, in r²SCAN in a supercell of 256 atoms. HSE06's and PBEsol's are those, plus the method's own difference from r²SCAN in 72 atoms. Each supercell has one k-point, away from Γ, and a cutoff of 420 eV. The dipoles' long-range part has VASP's Born charges in PBEsol, and the electronic permittivity in r²SCAN from our DFT code. It's multiplied by 1.02 in HSE06 and 0.92 in PBEsol, as fitted to their distant force constants.", "Its third- and fourth-order constants were fitted to the forces in small, randomly shaken supercells, in r²SCAN and in PBEsol. HSE06 has no fit of its own. It takes r²SCAN's, with the third order multiplied by 1.03, the ratio of the two methods' cubic forces in one shaken supercell.", "The conductivity is the lattice's alone, with three-phonon, four-phonon and natural isotope scattering, and is a mean over directions unless one is named. Relaxation times were summed over a mesh of 3,703 wavevectors, except in the three lowest branches, which our own script summed over 6,000 distinct ones that crowd towards Γ. There the three- and four-phonon rates are interpolated, with the three-phonon ones near Γ calculated on meshes two and four times as fine. For longer waves than were calculated, both are taken to fall as the square of the frequency. What the full solution of the Boltzmann equation adds to the relaxation times' result was taken from a mesh of 1,125 wavevectors, and the tunnelling between branches was added."], "known_error": "This method missed our pass mark against measurements at 300 K. For 11 impurities that give few free carriers, r²SCAN's added thermal resistivity is typically off by a factor of 1.6, either way, where the mark was 1.5. The worst three are off by 2.5 to 3, and the conductivity itself typically by 22%. Of 21 pairs of their samples that differ clearly, 15 are in the right order. A twelfth impurity gave no result. It's much worse for dopants that give free carriers. For five in Si, 3C-SiC and GaN, the measured added resistivity is typically four times r²SCAN's, and can be far more, probably because the carriers' own scattering is left out. So these values aren't those of a crystal with that many free carriers. The change in the force constants is cut off beyond the nearest atoms, in every method alike. Against r²SCAN's own forces for a frozen sound wave, on ten dopants, that put the bonds' part of the scattering off by about 10% in the middle of the acoustic band, and by a typical factor of 1.5 (2.7 at worst) at the lowest frequencies tested, either way. Against published calculations of 12 defects, r²SCAN's added resistivity is within 40% for nine. For three shallow dopants it's about two to four times smaller than theirs, which we haven't explained."}, "results": {"r²SCAN": {"mean_conductivity_at_300_K_without_free_carriers_W_per_m_K": {"pure": 412, "1e17 per cm³": 408, "1e18 per cm³": 380, "1e19 per cm³": 259, "1e20 per cm³": 105, "1e21 per cm³": 34.0}, "defects_per_cm3_that_lower_it_by": {"a tenth": 1.3e+18, "half": 2e+19}, "with_1e20_defects_per_cm3": {"fall_at_300_K_percent": 75, "added_thermal_resistivity_at_300_K_m_K_per_kW": 7.1, "conductivity_at_300_K_with_part_of_the_scattering_W_per_m_K": {"the change of mass alone": 167, "the change of the bonds alone": 154}, "other_conductivities_W_per_m_K": {"across c, at 300 K": {"pure": 438, "with_defects": 104}, "along c, at 300 K": {"pure": 360, "with_defects": 107}, "at 200 K": {"pure": 898, "with_defects": 161}, "at 400 K": {"pure": 260, "with_defects": 82.7}, "at 600 K": {"pure": 150, "with_defects": 62.0}, "with boundaries that limit free paths to 20 nm, at 300 K": {"pure": 32.1, "with_defects": 19.8}, "with boundaries that limit free paths to 100 nm, at 300 K": {"pure": 93.8, "with_defects": 34.6}, "with boundaries that limit free paths to 1000 nm, at 300 K": {"pure": 233, "with_defects": 50.7}}, "below_which_half_of_the_heat_is_carried_by_relaxation_times_at_300_K": {"frequency_THz": {"pure": 5.1}, "free_path_nm": {"pure": 700}}, "mean_scattering_rates_of_phonons_at_300_K_per_ns": {"2 THz": {"by_the_defects": 2.6, "by_their_mass_alone": 0.64, "by_their_bonds_alone": 0.59, "in_the_pure_crystal": 1.9}, "3 THz": {"by_the_defects": 240, "by_their_mass_alone": 4.4, "by_their_bonds_alone": 3.6, "in_the_pure_crystal": 6.6}, "4 THz": {"by_the_defects": 170, "by_their_mass_alone": 24, "by_their_bonds_alone": 18, "in_the_pure_crystal": 6.6}, "6 THz": {"by_the_defects": 190, "by_their_mass_alone": 340, "by_their_bonds_alone": 200, "in_the_pure_crystal": 22}, "8 THz": {"by_the_defects": 240, "by_their_mass_alone": 100, "by_their_bonds_alone": 220, "in_the_pure_crystal": 30}, "12 THz": {"by_the_defects": 240, "by_their_mass_alone": 70, "by_their_bonds_alone": 240, "in_the_pure_crystal": 100}}}, "lowest_resonance": {"frequency_THz": 2.8}, "the_guest's_neighbours": [{"to": "1 Si", "distance_Å": 2.36, "stretching_constant_eV_per_Å2": 14.7}, {"to": "1 Si", "distance_Å": 2.37, "stretching_constant_eV_per_Å2": 17.6}, {"to": "2 C", "distance_Å": 2.46, "stretching_constant_eV_per_Å2": 5.3}, {"to": "2 Si", "distance_Å": 2.67, "stretching_constant_eV_per_Å2": 8.2}], "C's_neighbours_in_the_pure_crystal": [{"to": "4 Si", "distance_Å": 1.89, "stretching_constant_eV_per_Å2": 10.1}], "principal_stiffnesses_against_moving_that_atom_alone_eV_per_Å2": {"Y": [9.5, 19.1, 39.7], "C in the pure crystal": [25.3, 25.3, 25.5]}}, "HSE06": {"mean_conductivity_at_300_K_without_free_carriers_W_per_m_K": {"pure": 454, "1e17 per cm³": 449, "1e18 per cm³": 414, "1e19 per cm³": 275, "1e20 per cm³": 109, "1e21 per cm³": 35.2}, "defects_per_cm3_that_lower_it_by": {"a tenth": 1.2e+18, "half": 1.8e+19}, "with_1e20_defects_per_cm3": {"fall_at_300_K_percent": 76, "added_thermal_resistivity_at_300_K_m_K_per_kW": 7.0, "conductivity_at_300_K_with_part_of_the_scattering_W_per_m_K": {"the change of mass alone": 176, "the change of the bonds alone": 160}, "other_conductivities_W_per_m_K": {"across c, at 300 K": {"pure": 482, "with_defects": 108}, "along c, at 300 K": {"pure": 396, "with_defects": 111}, "at 200 K": {"pure": 973, "with_defects": 165}, "at 400 K": {"pure": 287, "with_defects": 86.3}, "at 600 K": {"pure": 165, "with_defects": 65.0}, "with boundaries that limit free paths to 20 nm, at 300 K": {"pure": 33.0, "with_defects": 20.2}, "with boundaries that limit free paths to 100 nm, at 300 K": {"pure": 98.2, "with_defects": 35.5}, "with boundaries that limit free paths to 1000 nm, at 300 K": {"pure": 251, "with_defects": 52.0}}, "below_which_half_of_the_heat_is_carried_by_relaxation_times_at_300_K": {"frequency_THz": {"pure": 5.1}, "free_path_nm": {"pure": 820}}, "mean_scattering_rates_of_phonons_at_300_K_per_ns": {"2 THz": {"by_the_defects": 2.8, "by_their_mass_alone": 0.65, "by_their_bonds_alone": 0.59, "in_the_pure_crystal": 1.8}, "3 THz": {"by_the_defects": 180, "by_their_mass_alone": 4.4, "by_their_bonds_alone": 3.7, "in_the_pure_crystal": 6.0}, "4 THz": {"by_the_defects": 140, "by_their_mass_alone": 24, "by_their_bonds_alone": 20, "in_the_pure_crystal": 5.9}, "6 THz": {"by_the_defects": 200, "by_their_mass_alone": 330, "by_their_bonds_alone": 200, "in_the_pure_crystal": 20}, "8 THz": {"by_the_defects": 240, "by_their_mass_alone": 98, "by_their_bonds_alone": 220, "in_the_pure_crystal": 30}, "12 THz": {"by_the_defects": 250, "by_their_mass_alone": 69, "by_their_bonds_alone": 240, "in_the_pure_crystal": 91}}}, "lowest_resonance": {"frequency_THz": 2.8}, "the_guest's_neighbours": [{"to": "1 Si", "distance_Å": 2.35, "stretching_constant_eV_per_Å2": 15.2}, {"to": "1 Si", "distance_Å": 2.35, "stretching_constant_eV_per_Å2": 18.6}, {"to": "2 C", "distance_Å": 2.44, "stretching_constant_eV_per_Å2": 5.5}, {"to": "2 Si", "distance_Å": 2.65, "stretching_constant_eV_per_Å2": 8.5}], "C's_neighbours_in_the_pure_crystal": [{"to": "4 Si", "distance_Å": 1.88, "stretching_constant_eV_per_Å2": 10.6}], "principal_stiffnesses_against_moving_that_atom_alone_eV_per_Å2": {"Y": [9.4, 19.4, 40.3], "C in the pure crystal": [26.1, 26.1, 26.2]}}, "PBEsol": {"mean_conductivity_at_300_K_without_free_carriers_W_per_m_K": {"pure": 415, "1e17 per cm³": 410, "1e18 per cm³": 380, "1e19 per cm³": 253, "1e20 per cm³": 97.9, "1e21 per cm³": 31.5}, "defects_per_cm3_that_lower_it_by": {"a tenth": 1.2e+18, "half": 1.8e+19}, "with_1e20_defects_per_cm3": {"fall_at_300_K_percent": 76, "added_thermal_resistivity_at_300_K_m_K_per_kW": 7.8, "conductivity_at_300_K_with_part_of_the_scattering_W_per_m_K": {"the change of mass alone": 162, "the change of the bonds alone": 137}, "other_conductivities_W_per_m_K": {"across c, at 300 K": {"pure": 440, "with_defects": 97.1}, "along c, at 300 K": {"pure": 363, "with_defects": 99.6}, "at 200 K": {"pure": 888, "with_defects": 146}, "at 400 K": {"pure": 262, "with_defects": 78.3}, "at 600 K": {"pure": 151, "with_defects": 59.4}, "with boundaries that limit free paths to 20 nm, at 300 K": {"pure": 31.6, "with_defects": 19.5}, "with boundaries that limit free paths to 100 nm, at 300 K": {"pure": 92.0, "with_defects": 34.1}, "with boundaries that limit free paths to 1000 nm, at 300 K": {"pure": 230, "with_defects": 49.1}}, "below_which_half_of_the_heat_is_carried_by_relaxation_times_at_300_K": {"frequency_THz": {"pure": 4.9}, "free_path_nm": {"pure": 850}}, "mean_scattering_rates_of_phonons_at_300_K_per_ns": {"2 THz": {"by_the_defects": 5.4, "by_their_mass_alone": 0.76, "by_their_bonds_alone": 0.82, "in_the_pure_crystal": 2.2}, "3 THz": {"by_the_defects": 67, "by_their_mass_alone": 5.4, "by_their_bonds_alone": 6.2, "in_the_pure_crystal": 6.0}, "4 THz": {"by_the_defects": 87, "by_their_mass_alone": 32, "by_their_bonds_alone": 110, "in_the_pure_crystal": 5.8}, "6 THz": {"by_the_defects": 170, "by_their_mass_alone": 310, "by_their_bonds_alone": 120, "in_the_pure_crystal": 23}, "8 THz": {"by_the_defects": 240, "by_their_mass_alone": 79, "by_their_bonds_alone": 220, "in_the_pure_crystal": 35}, "12 THz": {"by_the_defects": 240, "by_their_mass_alone": 71, "by_their_bonds_alone": 240, "in_the_pure_crystal": 100}}}, "lowest_resonance": {"frequency_THz": 2.6}, "the_guest's_neighbours": [{"to": "1 Si", "distance_Å": 2.36, "stretching_constant_eV_per_Å2": 14.6}, {"to": "1 Si", "distance_Å": 2.37, "stretching_constant_eV_per_Å2": 16.9}, {"to": "2 C", "distance_Å": 2.45, "stretching_constant_eV_per_Å2": 5.2}, {"to": "2 Si", "distance_Å": 2.67, "stretching_constant_eV_per_Å2": 7.6}], "C's_neighbours_in_the_pure_crystal": [{"to": "4 Si", "distance_Å": 1.89, "stretching_constant_eV_per_Å2": 10.2}], "principal_stiffnesses_against_moving_that_atom_alone_eV_per_Å2": {"Y": [8.6, 17.9, 36.8], "C in the pure crystal": [24.3, 24.3, 24.3]}}}, "agreement": "At 300 K, 1e20 of these defects per cm³ lower the mean conductivity by 75% in r²SCAN, 76% in HSE06 and 76% in PBEsol. So the methods agree closely on the added resistivity, whose largest value is 1.11 times the smallest. Beside that of the C that it replaces, the guest's mean stiffness is 10% lower in r²SCAN, 12% lower in HSE06 and 13% lower in PBEsol. In every method the changes of mass and of the bonds scatter about equally. The lowest resonance is at 2.8 THz in r²SCAN, 2.8 THz in HSE06 and 2.6 THz in PBEsol.", "structure": {"host": {"cell_in_Å": {"r²SCAN": {"a": 3.076, "c": 10.071}, "HSE06": {"a": 3.069, "c": 10.048}, "PBEsol": {"a": 3.079, "c": 10.08}}, "sites_in_r²SCAN": [["Si", "2a", 0.0, 0.0, 0.0], ["Si", "2b", 0.3333, 0.6667, 0.25], ["C", "2a", 0.0, 0.0, 0.1874], ["C", "2b", 0.3333, 0.6667, 0.4381]], "starting_structure": "a calculated one from the Alexandria database"}, "the_guest's_place_in_r²SCAN_as_fractions_of_the_cell": [0.785, 0.892, 0.108], "nearby_atoms_in_r²SCAN_in_Å_from_the_guest_with_x_along_a_and_y_in_the_plane_of_a_and_b": [["Y", 0.0, 0.0, 0.0], ["Si", 0.54, 0.31, -2.28], ["Si", -1.33, -0.76, 1.8], ["C", -1.09, 1.2, -1.86], ["C", 0.49, -1.54, -1.86], ["Si", 0.58, 2.11, 1.53], ["Si", 2.12, -0.55, 1.53], ["C", -2.57, 0.27, 0.79], ["C", -1.05, -2.36, 0.79], ["Si", -2.62, 0.27, -1.13], ["Si", -1.08, -2.4, -1.13], ["C", 2.07, 1.19, -1.79], ["C", -1.02, 2.92, 0.79], ["C", 2.02, -2.34, 0.79], ["Si", -1.03, 2.97, -1.11], ["Si", 2.05, -2.38, -1.11]]}, "notes": {"on all the methods": ["These values are for this defect alone, spread at random, with no clusters or precipitates. The higher concentrations may be far more than the crystal can dissolve.", "A charged defect comes with free carriers or with other defects that balance its charge, and their own scattering is left out, as is any heat that carriers conduct. For a shallow dopant, the free carriers can scatter more than the dopant does.", "The charge's pull on the ions is included only within the supercell. In 16 tests in r²SCAN, carrying it on to 11 Å by Coulomb's law typically raised the added resistivity by about 10% (from −4 to +21%), so it's probably a little low here, unless other charges screen that pull. The rates at the lowest frequencies typically rose by half, and at most nearly threefold, while some others fell. In 56 more tests it moved the lowest resonance by over 10% in about a tenth, and at most by a factor of two.", "Scattering by the defect's spin, or by its hopping between equivalent distortions, is left out.", "In r²SCAN the guest has moved 1.0 Å off the site of the C that it replaces, so it isn't a plain substitution.", "Spin–orbit coupling is left out.", "In r²SCAN, the added resistivity at 1e20 per cm³ changes by 4.9% without the finest mesh of wavevectors, by relaxation times, and by 1.8% if the second neighbours' own force constants come from the strain alone.", "In the small supercell, one k-point leaves a force of up to 0.11 eV/Å in r²SCAN on the structure that was relaxed with several. So the defect feels its periodic images strongly there, and the other methods' differences from r²SCAN are less sure.", "The pure crystal's own force constants and scattering rates were calculated once beforehand, in 392 core-hours, which the runs below leave out.", "VASP prints its BRMIX warning once in a charged cell's first, rough run, since that starts from neutral atoms' density. That one is harmless."]}, "run_times": ["r²SCAN relaxation in VASP, 3 runs (72 to 256 atoms): 708 to 3,171 s each on 32 vCPUs (AMD EPYC, Intel Xeon).", "r²SCAN relaxation in VASP (72 atoms): 155 s on 16 vCPUs (AMD EPYC).", "r²SCAN force constants in VASP, 3 runs (72 atoms): 1,341 to 1,562 s each on 16 vCPUs (AMD EPYC).", "the change in the force constants, and the supercell's stability, 8 runs: 1 to 4 s each on 4 vCPUs (AMD EPYC, Intel Xeon).", "r²SCAN force constants in VASP, 9 runs (256 atoms): 2,260 to 6,379 s each on 32 vCPUs (AMD EPYC, Intel Xeon).", "the T-matrix, and the Boltzmann equation in phono3py, 3 runs: 281 to 411 s each on 16 vCPUs (AMD EPYC).", "the scattering's phase shifts, for any resonances, 3 runs: 49 to 108 s each on 16 vCPUs (AMD EPYC).", "HSE06 relaxation in VASP (72 atoms): 647 s on 16 vCPUs (AMD EPYC).", "HSE06 single point, with the orbitals' phases, in VASP (72 atoms): 238 s on 16 vCPUs (Intel Xeon).", "HSE06 force constants in VASP, 5 runs (72 atoms): 1,144 to 2,638 s each on 16 vCPUs (AMD EPYC, Intel Xeon).", "PBEsol relaxation in VASP (72 atoms): 142 s on 16 vCPUs (AMD EPYC).", "PBEsol force constants in VASP (72 atoms): 1,383 s on 16 vCPUs (Intel Xeon)."]}